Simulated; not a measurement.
{"formula": "MnTe", "space_group": "P6_3/mmc", "property": "infrared spectrum", "method": {"name": "PBEsol+U (U = 3.9 eV on Mn), from the harmonic vibrations at Γ and the Born charges", "program": "dft", "known_error": "In our tests of r²SCAN on 200 measured infrared and Raman lines of 41 crystals, half of the frequencies were within 1.6% and nine in ten within 7%, soft ones worst, but no intensity was compared with a measurement; none of those tests was in PBEsol+U."}, "notes": ["The lines are at their harmonic, transverse frequencies. Stability away from Γ wasn't calculated. Intensities are areas, averaged over directions and for a mole of the formula as it's written. A relative one has the largest as 100, and is null where symmetry forbids the line. Brackets give the direction of the field that is absorbed. Only the main shares of the kinetic energy are given. A line with no motion named may still stretch bonds.", "The values leave out spin–orbit coupling.", "The remaining notes are on the crystal's structure and ground state.", "A real form can lie above another if it is made at high pressure or temperature. DFT can also misrank two forms, as r²SCAN puts rutile above anatase, and hcp Co above bcc.", "Without a U, the gap in r²SCAN+rVV10 of a compound with moments on an open d shell can be several times too narrow.", "With spin–orbit coupling a gap in r²SCAN+rVV10 is usually too narrow, so it needn't be nearer the real one than the gap without.", "r²SCAN+rVV10 can choose the wrong magnetic order, or give one to a crystal that really has none."], "values": {"infrared_active_lines": 2, "strongest_line_cm-1": 137, "its_intensity_km_per_mol": 385, "total_intensity_km_per_mol": 572, "highest_polar_longitudinal_frequency_cm-1": 187, "lines": [{"frequency_cm-1": 97, "symmetry": "E2g", "relative_intensity": null, "raman_active": true, "kinetic_energy": "Te 100%"}, {"frequency_cm-1": 98, "symmetry": "E2u", "relative_intensity": null, "raman_active": false, "kinetic_energy": "Mn 100%"}, {"frequency_cm-1": 125, "symmetry": "B1g", "relative_intensity": null, "raman_active": false, "kinetic_energy": "Te 100%"}, {"frequency_cm-1": 125, "symmetry": "A2u (∥ c)", "relative_intensity": 49, "raman_active": false, "kinetic_energy": "Mn 70%, Te 30%", "motion": "stretches Mn–Te"}, {"frequency_cm-1": 137, "symmetry": "E1u (⊥ c)", "relative_intensity": 100, "raman_active": false, "kinetic_energy": "Mn 70%, Te 30%", "motion": "stretches Mn–Te"}, {"frequency_cm-1": 191, "symmetry": "B2u", "relative_intensity": null, "raman_active": false, "kinetic_energy": "Mn 100%"}]}, "structure": {"cell": {"a": 4.109, "c": 6.577}, "sites": [["Mn", "2a", 0, 0, 0], ["Te", "2c", "1/3", "2/3", 0.25]], "relaxed_in": "r²SCAN+rVV10", "starting_structure": "a measured one from the Crystallography Open Database"}, "ground_state": {"method": "r²SCAN+rVV10", "program": "dft", "energy_above_hull_meV_per_atom": 12, "magnetic_order": "antiferromagnetic"}, "notes_on_the_results": {"notes": ["Perturbation theory here doesn't take r²SCAN+rVV10 with spin, so the crystal was relaxed again in PBEsol+U, with a U of 3.9 eV on Mn. These results are for that crystal, and the structure that is given is the one from which it began. The new cell is 3.2% larger, and its gap on the k-mesh is 0.68 eV.", "By symmetry, the optical modes are E2g, seen in Raman spectra alone; A2u + E1u, seen in infrared spectra alone; and B1g + B2u + E2u, seen in neither.", "The Born charges, as means over directions and each element's atoms, are 2.74 for Mn and −2.74 for Te.", "The remaining notes are on the crystal's structure and ground state.", "The crystal lies 12 meV per atom above another structure of this formula, one from our own calculations in space group P4/nmm."]}, "run_times": {"this_property": ["PBEsol+U single point, 3 runs (4 atoms, spin-polarised): from 3 s (144 k-points) to 13 s (486 k-points) on 4 vCPUs, summing to 28 s.", "PBEsol+U relaxation (4 atoms, 245 k-points, spin-polarised, 5 steps): 18 s on 4 vCPUs (Intel Xeon).", "PBEsol+U single point with band energies, 4 runs (4 atoms, 486 k-points, spin-polarised): from 9 s (bands at 9 k-points) to 18 s (bands at 174 k-points) on 4 vCPUs (Intel Xeon), summing to 50 s.", "PBEsol+U DFPT Γ-point phonons, permittivity and Born charges with their ground state (4 atoms, 196 k-points, 600-point k-mesh for the field's response in a reduced basis, spin-polarised): 64 s on 16 vCPUs (AMD EPYC).", "Together these used 23 vCPU-minutes."]}}